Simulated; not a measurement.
{"series": "Loss of CNMe from MCl(CNMe) as a neutral molecule, in the gas", "what_changes": "the central atom, M", "about": "These values are gathered from the members' own records, and the series may have further members that aren't given here. A pair of members is compared in the methods that have both. The methods disagree on it if two put it in opposite orders, each by more than any stated margin, and it's otherwise too close to tell if one is within that margin. Signs are counted likewise. A percentage is null where the mean size is within the margin. Agreement between methods doesn't show that they're right.", "quantities": [{"quantity": "the reaction's enthalpy at 298 K, in kJ/mol", "methods_and_checks": ["Single points, in Gaussian bases, on PBE0-D3(BJ) structures, with shared vibrational and spin–orbit terms. CCSD(T) is in a triple-zeta basis, with MP2's correction to quadruple zeta. A member may never have been made. The check that follows covers only the members that are marked as within it. On 25 measured binding enthalpies of neutral ligands (mostly CO on transition metals, and amines and ethers on group 13), ωB97M-V is off by a mean of 13 kJ/mol (12%), and misses the marks that were set beforehand."], "members": [{"member": "CuCl(CNMe)", "note": "It's within the check. ωB97M-V's reaction energy is 30 kJ/mol below CCSD(T)'s 238 (both electronic), so the main value is unsure.", "ωB97M-V": 201.6, "PBE0-D3(BJ)": 221.0, "r²SCAN-D4": 257.7, "ωB97M(2)": 242.0, "CCSD(T)": 231.7}, {"member": "AgCl(CNMe)", "ωB97M-V": 145.6, "PBE0-D3(BJ)": 163.4, "r²SCAN-D4": 180.2, "ωB97M(2)": 163.7, "CCSD(T)": 163.0}, {"member": "AuCl(CNMe)", "note": "It's within the check.", "ωB97M-V": 246.8, "PBE0-D3(BJ)": 274.0, "r²SCAN-D4": 293.2, "ωB97M(2)": 266.7, "CCSD(T)": 262.4}], "agreement": {"margin": 4.0, "all methods": {"on_each_member's_sign": {"agree": 3, "disagree": 0}, "on_each_pair's_order": {"agree": 3, "disagree": 0}}, "PBE0-D3(BJ) against ωB97M-V": {"on_each_member's_sign": {"agree": 3, "disagree": 0}, "on_each_pair's_order": {"agree": 3, "disagree": 0}, "mean_difference": 21.5, "mean_absolute_difference_as_percent_of_the_mean_size": 10.8, "mean_absolute_difference_in_changes_between_members_as_percent_of_their_mean_size": 9.3}, "r²SCAN-D4 against ωB97M-V": {"on_each_member's_sign": {"agree": 3, "disagree": 0}, "on_each_pair's_order": {"agree": 3, "disagree": 0}, "mean_difference": 45.7, "mean_absolute_difference_as_percent_of_the_mean_size": 23.1, "mean_absolute_difference_in_changes_between_members_as_percent_of_their_mean_size": 21.2}, "ωB97M(2) against ωB97M-V": {"on_each_member's_sign": {"agree": 3, "disagree": 0}, "on_each_pair's_order": {"agree": 3, "disagree": 0}, "mean_difference": 26.1, "mean_absolute_difference_as_percent_of_the_mean_size": 13.2, "mean_absolute_difference_in_changes_between_members_as_percent_of_their_mean_size": 22.0}, "CCSD(T) against ωB97M-V": {"on_each_member's_sign": {"agree": 3, "disagree": 0}, "on_each_pair's_order": {"agree": 3, "disagree": 0}, "mean_difference": 21.0, "mean_absolute_difference_as_percent_of_the_mean_size": 10.6, "mean_absolute_difference_in_changes_between_members_as_percent_of_their_mean_size": 14.3}}}, {"quantity": "the length of the bond that breaks, in Å", "methods_and_checks": ["Relaxed in PBE0-D3(BJ), in the DFT code. On 33 measured gas-phase bond lengths, PBE0-D3(BJ) is off by a mean of 0.009 Å (0.5%), and passes the marks that were set beforehand."], "members": [{"member": "CuCl(CNMe)", "PBE0-D3(BJ)": 1.803}, {"member": "AgCl(CNMe)", "PBE0-D3(BJ)": 2.009}, {"member": "AuCl(CNMe)", "PBE0-D3(BJ)": 1.902}]}]}